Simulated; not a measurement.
{"title": "Selective deposition: binding and first reactions of Mo(CO)₆ [hexacarbonylmolybdenum] on amorphous MoO₃ with 4.1 OH per nm² (a model of molybdenum's native oxide)", "notation": "A star marks what is bound to the surface. CO is carbonyl.", "series": [{"series": "Selective deposition: Mo(CO)₆ [hexacarbonylmolybdenum] on each surface", "what_changes": "the surface"}, {"series": "Selective deposition: each precursor on amorphous MoO₃ with 4.1 OH per nm² (a model of molybdenum's native oxide)", "what_changes": "the precursor"}], "method": {"slab": "The slab is a free film of fixed area, which a learned potential quenched from the melt, gave three split water molecules on top, and annealed. r²SCAN+rVV10 then relaxed it, and found no lower form in three anneals of 2 ps from 600 K. Its lower part is held, and its back is bare. For this record DFT relaxed all but the 43 held atoms of the slab's 105 (Mo₂₄H₆O₇₅), in a periodic cell of 13.00 by 13.00 Å at 120° (1.46 nm²) that is 32.5 Å high.", "dft": "Plane-wave PAW DFT, with a cutoff of 540 eV (around which the plane waves fade out), the Γ point alone, Gaussian smearing of 0.01 eV and a dipole correction. Each gas is one molecule in a box, at the same cutoff. Structures were converged on r²SCAN+rVV10's own forces, to 0.03 eV/Å unless a doubt says otherwise, by our optimiser, in which a learned potential only chooses the next point. Each energy is then a single point with a search for lower electronic states, magnetic ones included. The values in HSE06-D3(BJ), optB88-vdW and rev-vdW-DF2 are such single points on r²SCAN+rVV10's structures, and not those methods' own minima or saddles. ωB97M-V was run only where r²SCAN+rVV10 gives the slab a gap of over 1.2 eV in all the states concerned.", "search_for_poses": "Poses of the whole molecule were proposed by the learned potential PET-MAD-S 1.6.0 and another learned potential, from 240 starts and by brief heating. DFT relaxed 7 of the lowest. The bound state is the lowest that stayed whole, of those and of the reactions' own starts, and a lower one may exist.", "search_for_reactions": "The sorts of reaction were chosen by rule, from the molecule's groups and the face's sites. Each was searched with the potential PET-MAD (PET-MAD-S 1.6, learned from r²SCAN without spin), with D3(BJ) added, from many docked starts at a few sites of each kind and from the lowest poses, by climbing from half-made bonds and by driving them. A second search with a learned potential proposed further paths. DFT followed the likeliest paths of the likeliest sorts, going by their tops and by how firmly their products are held. A product is its own path's, where one was joined, and a lower one may lie at another site. No barrier was searched for between the gas, the bound state and a path's own start. A lower path, or another reaction altogether, may exist.", "warnings": "The optimiser's points go through the program's interface for dynamics, which can warn of a trajectory's energy whenever the search jumps to an unrelated structure. A real change of electronic state at a given structure shows against its single point, and is then listed as a doubt.", "states": "All of these are r²SCAN+rVV10's, unless a key names another method. An atom's number is its place in the cell, and a bonded neighbour is any atom within about 1.3 times the sum of the covalent radii, which at a saddle can be a mere contact. An imaginary wavenumber is from DFT's curvature along a direction that the optimiser's model gave, so its size is a lower limit. Atoms' moments are Hirshfeld's. A slab's gap and edges are those of the whole thin slab at its k-points, surface states and underside included, so they aren't the material's own. Where a molecule has no bound empty level, its LUMO is a state of its box. The dipole is the whole cell's, and is positive where its positive end is on top. Positions are those of the molecule and the atoms that hold it, with the vacuum along +z."}, "known_errors": ["This method's transition states missed our check against measurements: r²SCAN+rVV10 put 18 of 19, mostly of small molecules on silicon and metals, lower against the gas than experiments do, and was off by 0.38 eV on average (76% of their mean size, or 3.7 decades in a rate at 250 °C), and rev-vdW-DF2 by 0.30 eV (59%). A second check judged r²SCAN+rVV10's mean errors by pass marks that we fixed beforehand. Its measurements are mostly of small molecules, and its desorptions mostly of weakly bound ones, near 200 K. The 55 free-energy barriers to desorption from metals were 22% off, mostly too high, which passes, but is no better than guessing one value for all (rev-vdW-DF2 was 30% off, mostly too low, and misses). Without Au and Ag r²SCAN+rVV10's error is 32%, which would miss. The 31 on bare oxides and graphite were 18% off, which passes (rev-vdW-DF2 was 29% off, and misses). The 20 prefactors of desorption were 1.5 decades off, mostly too high, which only just passes, but is no better than guessing one value for all. The 16 free-energy barriers to a first reaction on metals were 26% off, mostly too low, which misses (rev-vdW-DF2 was 26% off, mostly too low, and misses). The 14 free-energy barriers to a layer's decomposition on metals were 51% off, mostly too high, which misses, and is no better than guessing one value for all (rev-vdW-DF2 was 50% off, and misses). The worst was four times too high, in a perfect layer that left its fragments no free site, and 3 more layers gave no value. The 10 chances that a precursor reacts at a collision were 4.2 decades off, too high in 8, which misses, and is no better than guessing one value for all (rev-vdW-DF2 was 4.0 decades off, too high in 8, and misses). About half of those references are our estimates from the dose that saturates a face, whereas the calculation is for its best site. The 12 chances that H₂ or CH₄ reacts at a collision with a metal were 1.6 decades off, too high in 12, which passes (rev-vdW-DF2 was 1.0 decades off, too high in 10, and passes). The 43 full layers' densities were 27% off, which misses. On metals the outcome was right for 42 of 43 molecules that react on heating, and 18 of 27 that leave whole, which misses. Another 5 of its slowest cases hadn't ended. No rate was checked for a precursor of Mo, Ru or Hf, on a native oxide, or for any precursor on a layer.", "In r²SCAN+rVV10, 39 bound states moved by 0.02 eV on average (1% of the binding), and by 0.2 eV at most. The tops of 34 fastest reactions moved by 0.11 eV (11% of the barrier): four were lower by 0.1 to 0.5 eV, and three were higher, the worst by 0.8 and 1.2 eV. Once a slower reaction's top fell by 0.5 eV, which made it the fastest. Both searches share their potentials and their rules for sites, so they can miss the same path.", "Outside the rates, energies are electronic ones, extrapolated to no smearing, with no zero-point, thermal or entropy terms and no spin–orbit coupling. They hold for this slab and coverage, and the slab's size wasn't varied for this case.", "The face is one ideal slab, without steps, defects or impurities other than any that its description names, and it carries one such molecule in each cell.", "These are calculated steps on ideal slabs, and no forecast of whether or where a film grows, even where the methods agree. A rule that we built on such steps called 22 of 50 published cases of selective deposition rightly (44%), where always saying “no selectivity” gets 25."], "doubts": ["This is one patch of 1.5 nm² of one glass, whose sites differ from each other and from other patches'. It has a hollow about 5 Å deep. All of its Mo is Mo(VI), where a real native oxide has lower oxides and the metal beneath it, which can take or give electrons.", "Some of these results are doubtful; see the notes after them."], "binding": {"value": {"quantity": "adsorption energy, which is negative where it binds. With its sign turned it's the barrier to desorption, if none lies in the way of adsorption", "eV": {"r²SCAN+rVV10": -0.72, "HSE06-D3(BJ)": -0.68, "optB88-vdW": -0.86, "rev-vdW-DF2": -0.61}, "agreement": "The slab's 4 methods with dispersion agree on the sign, and span 0.25 eV, or 35% of r²SCAN+rVV10's value."}, "relaxed_poses_above_the_lowest_in_r²SCAN+rVV10_eV": "0.00, 0.00, 0.02, 0.02, 0.02, 0.82 (it reacted), 0.84 (it reacted). These are the relaxations' own energies, before any search for a lower magnetic state.", "held_by": "1 hydrogen bond between its O and the face's H", "shortest_distances_Å": {"its O to the face's H": 2.12}, "states": {"the surface alone": {"bonded_neighbours_Å": {"O96": "Mo45 1.66", "H101": "O100 0.96"}, "bader_charges_e": {"O96": -0.67, "H101": 0.62}, "gap_eV": {"r²SCAN+rVV10": 2.29, "HSE06-D3(BJ)": 3.31}, "band_edges_from_the_vacuum_eV": {"r²SCAN+rVV10": {"highest_filled": -8.36, "lowest_empty": -6.07}, "HSE06-D3(BJ)": {"highest_filled": -9.15, "lowest_empty": -5.84}}, "dipole_e_Å": 0.27}, "the free molecule": {"bonded_neighbours_Å": {"Mo106": "C115 2.05, C107 2.05, C113 2.05, C111 2.05, C109 2.05, C117 2.05", "O114": "C113 1.14", "C115": "O116 1.14, Mo106 2.05"}, "bader_charges_e": {"Mo106": 1.45, "O114": -1.18, "C115": 0.93}, "homo_lumo_gap_eV": {"r²SCAN+rVV10": 3.91, "HSE06-D3(BJ)": 4.64}}, "the bound molecule": {"bonded_neighbours_Å": {"O96": "Mo45 1.67", "H101": "O100 0.97", "Mo106": "C113 2.03, C107 2.05, C115 2.06, C109 2.06, C117 2.06, C111 2.07", "O114": "C113 1.15", "C115": "O116 1.14, Mo106 2.06"}, "bader_charges_e": {"O96": -0.7, "H101": 0.62, "Mo106": 1.46, "O114": -1.22, "C115": 0.94, "sum over the atoms from the gas": 0.02}, "gap_eV": {"r²SCAN+rVV10": 0.65, "HSE06-D3(BJ)": 1.19}, "dipole_e_Å": 0.35}}, "vibrations": {"method": "r²SCAN+rVV10, harmonic, with imaginary wavenumbers written as negative", "moving_atoms": "C6HMoO6", "zero_point_energy_less_the_reactants_eV": 0.03, "wavenumbers_per_cm": [3622, 2161, 2075, 2071, 2053, 2032, 1979, 876, 628, 621, 618, 613, 531, 530, 525, 484, 483, 482, 433, 412, 403, 386, 384, 383, 344, 343, 341, 118, 100, 91, 85, 82, 77, 66, 63, 61, 43, 37, 28, 22, 14, 11]}, "positions_Å": "Mo45 6.77 4.73 14.87; O96 5.33 4.97 15.67; O100 9.09 9.16 17.31; H101 8.35 8.62 17.60; Mo106 4.62 5.34 19.24; C107 5.86 4.82 20.80; O108 6.55 4.54 21.66; C109 4.04 7.05 20.23; O110 3.73 8.00 20.77; C111 3.06 4.30 20.13; O112 2.21 3.73 20.62; C113 6.13 6.41 18.41; O114 6.98 7.04 17.96; C115 5.16 3.63 18.24; O116 5.46 2.68 17.68; C117 3.37 5.87 17.69; O118 2.67 6.17 16.84"}, "notes_on_the_binding": ["HSE06-D3(BJ)'s values are less sure, since the program warned of the surface alone and the bound molecule (dispersion reference change)."], "reactions": [{"sort": "loss of its CO to the gas", "equation": "Mo(CO)₆ → Mo(CO)₅* + CO", "outcome": "DFT joined no sound path from the reactants to the product. Nor did it find a saddle near the proposed top.", "doubts": ["Some of these results are doubtful; see the notes after them."], "values": [{"quantity": "barrier, from the bound molecule to the constrained top", "eV": {"r²SCAN+rVV10": 1.31, "HSE06-D3(BJ)": 1.46, "optB88-vdW": 1.27, "rev-vdW-DF2": 1.35}, "agreement": "The slab's 4 methods with dispersion span 0.19 eV, or 15% of r²SCAN+rVV10's value."}, {"quantity": "energy of the constrained top, from the reactants apart", "eV": {"r²SCAN+rVV10": 0.59, "HSE06-D3(BJ)": 0.78, "optB88-vdW": 0.41, "rev-vdW-DF2": 0.74}, "agreement": "The slab's 4 methods with dispersion agree on the sign, and span 0.37 eV, or 63% of r²SCAN+rVV10's value."}, {"quantity": "reaction energy with the by-product in the gas, from the reactants apart", "eV": {"r²SCAN+rVV10": 0.32, "HSE06-D3(BJ)": 0.46, "optB88-vdW": 0.1, "rev-vdW-DF2": 0.36}, "agreement": "The slab's 4 methods with dispersion agree on the sign, and span 0.36 eV, or 112% of r²SCAN+rVV10's value."}], "notes": ["HSE06-D3(BJ)'s values are less sure, since the program warned of the surface before the step, the surface after the step and the constrained top (dispersion reference change)."], "states": [{"state": "the constrained top", "lengths_Å": {"Mo106–O10": 2.24, "Mo106–C109": 2.97}, "bonded_neighbours_Å": {"O10": "Mo57 1.72, Mo106 2.24", "Mo106": "C115 1.96, C111 2.05, C107 2.05, C113 2.06, C117 2.06, O10 2.24", "C109": "O110 1.13"}, "bader_charges_e": {"O10": -0.91, "Mo106": 1.52, "C109": 1.14}, "moments_muB": {"cell": 0.0, "Mo106": -0.11, "Mo45": 0.11}, "gap_eV": {"r²SCAN+rVV10": 0.02, "HSE06-D3(BJ)": 0.15}, "dipole_e_Å": 0.27}, {"state": "the surface after the step", "is": "a minimum", "lengths_Å": {"Mo106–O10": 2.11}, "bonded_neighbours_Å": {"O10": "Mo57 1.72, Mo106 2.11", "Mo106": "C115 1.99, C107 2.05, C113 2.06, C111 2.06, C117 2.06, O10 2.11"}, "bader_charges_e": {"O10": -0.92, "Mo106": 1.53}, "gap_eV": {"r²SCAN+rVV10": 0.03, "HSE06-D3(BJ)": 0.42}, "band_edges_from_the_vacuum_eV": {"HSE06-D3(BJ)": {"highest_filled": -6.5, "lowest_empty": -6.07}}, "dipole_e_Å": 0.2}], "positions_Å": {"the constrained top": "O10 2.48 0.94 17.55; Mo57 2.09 -0.24 16.37; Mo106 2.55 2.84 18.75; C107 2.67 1.66 20.42; O108 2.73 1.05 21.39; C109 4.93 1.78 17.32; O110 5.56 1.08 17.95; C111 4.42 3.58 19.13; O112 5.38 4.14 19.42; C113 0.50 2.63 18.67; O114 -0.64 2.69 18.72; C115 2.09 4.37 19.88; O116 1.78 5.26 20.54; C117 2.47 4.13 17.14; O118 2.42 4.95 16.35", "the surface after the step": "O10 2.57 0.88 17.47; Mo57 2.18 -0.32 16.30; Mo106 2.89 2.62 18.62; C107 4.89 2.60 18.19; O108 6.00 2.64 17.92; C111 2.62 3.96 17.09; O112 2.46 4.84 16.37; C113 3.15 1.52 20.34; O114 3.30 0.99 21.34; C115 3.15 4.24 19.75; O116 3.30 5.17 20.40; C117 0.84 2.73 18.89; O118 -0.29 2.85 18.98"}, "notes_on_the_results": {"doubts": ["Its top is no saddle, but a structure on the way that stands in for one, so it's rough."]}}], "rates": {"about": "Rates are by transition-state theory, from each named method's energies on r²SCAN+rVV10's structures, with a value for each temperature. The spread is the range of the methods' logarithms. rev-vdW-DF2 and optB88-vdW are close kin, so their agreement shows little. Gases are ideal, with their translation, rigid rotation, symmetry number and spin. Calculated vibrations are r²SCAN+rVV10's harmonic ones, of the whole molecule and of the surface's light atoms that it engages. A small imaginary one counts as real, and any under 50 cm⁻¹ is raised to that. Estimated vibrations come from a rule of ours, which turns a gas's rigid motions into soft vibrations and is fitted to calculated ones, so their prefactors are only typical ones. On 919 calculated states, most of them outside that fit, it misses the free energy's thermal part by 12% on average (about 13-fold in a rate at 280 °C), and by far more with bulky ligands, so it's shifted to match a like calculated state where there is one. Every site is taken to cover 0.2 nm², to match the calculated one, to ignore its neighbours and to trap each molecule that strikes it while it's empty. Desorption follows from that by detailed balance. “At once” marks a constant over kT/h, about 10¹³ s⁻¹, where this theory fails and no spread is given. A reaction's rate is how fast an unreacted site is converted for good, if that were its only reaction. A product can fall back until its by-product leaves, or until a further step uses it up, which is assumed to take a second. Only the time that a site spends unreacted is counted, so a rate can exceed that step's. The rate includes the wait for a molecule, so it can't exceed the collisions, and methods that all reach that limit may still differ on the barrier. Tunnelling, other conformers and a weakly bound molecule's free gliding are left out, so the spread isn't the whole error. These are single steps on an ideal face, and not rates of growth.", "celsius": [150, 250, 350, 450], "gas_pressure_Pa": 10, "log10_collisions_with_a_site_per_second": [4.2, 4.2, 4.1, 4.1], "the_whole_molecule": {"vibrations": "calculated", "entropy_of_adsorption_J_per_mol_K_at_250_C_and_1_bar": -172, "desorption": {"log10_prefactor_per_second_at_250_C": 16.9, "arrhenius_activation_energy_eV_at_250_C": {"r²SCAN+rVV10": 0.61, "rev-vdW-DF2": 0.49, "optB88-vdW": 0.75, "HSE06-D3(BJ)": 0.56}, "log10_rate_constant_per_second": {"r²SCAN+rVV10": [9.7, 11.1, 12.0, 12.7], "rev-vdW-DF2": [11.0, 12.2, 12.9, "at once"], "optB88-vdW": [8.0, 9.7, 10.9, 11.7], "HSE06-D3(BJ)": [10.2, 11.5, 12.4, 13.0], "spread": [3.0, 2.5, 2.0, null]}}, "log10_share_of_sites_taken_if_it_did_not_react": {"r²SCAN+rVV10": [-5.5, -6.9, -7.9, -8.6], "rev-vdW-DF2": [-6.8, -8.0, -8.8, -9.4], "optB88-vdW": [-3.8, -5.6, -6.7, -7.6], "HSE06-D3(BJ)": [-6.0, -7.4, -8.3, -8.9], "spread": [3.0, 2.4, 2.1, 1.8]}}, "reactions": [{"equation": "Mo(CO)₆ → Mo(CO)₅* + CO", "note": "A constrained structure stands in for its transition state, so its rate is rough.", "vibrations": "calculated and estimated", "over_its_transition_state_from_the_bound_molecule": {"log10_prefactor_per_second_at_250_C": 12.8, "arrhenius_activation_energy_eV_at_250_C": {"r²SCAN+rVV10": 1.35, "rev-vdW-DF2": 1.4, "optB88-vdW": 1.32, "HSE06-D3(BJ)": 1.5}, "log10_rate_constant_per_second": {"r²SCAN+rVV10": [-3.4, -0.3, 1.8, 3.3], "rev-vdW-DF2": [-3.8, -0.7, 1.5, 3.1], "optB88-vdW": [-2.9, 0.1, 2.1, 3.6], "HSE06-D3(BJ)": [-5.1, -1.7, 0.6, 2.3], "spread": [2.2, 1.8, 1.5, 1.3]}}, "log10_chance_that_a_colliding_molecule_reacts_before_it_leaves": {"r²SCAN+rVV10": [-13.1, -11.4, -10.2, -9.3], "rev-vdW-DF2": [-14.9, -12.9, -11.4, -10.4], "optB88-vdW": [-10.9, -9.6, -8.7, -8.1], "HSE06-D3(BJ)": [-15.3, -13.2, -11.8, -10.7], "spread": [4.4, 3.6, 3.1, 2.6]}, "log10_rate_per_site_per_second": {"r²SCAN+rVV10": [-8.9, -7.2, -6.1, -5.2], "rev-vdW-DF2": [-10.7, -8.7, -7.3, -6.3], "optB88-vdW": [-6.7, -5.5, -4.6, -4.0], "HSE06-D3(BJ)": [-11.1, -9.1, -7.6, -6.6], "spread": [4.4, 3.6, 3.0, 2.6]}}]}, "notes_on_the_results": {"doubts": ["D3's coefficients for Mo switch near these structures, by a step of about 0.18 eV for each such atom, so HSE06-D3(BJ)'s values are less sure."]}, "run_times": ["placing of the adsorbate's starts, by geometry alone: 3 s on 4 vCPUs (AMD EPYC).", "relaxations with a learned potential, and not DFT, 2 runs (118 atoms): 2 to 44 s each on one shared H100.", "anneals by molecular dynamics, and relaxations with a learned potential, and not DFT, 2 runs (116 to 118 atoms): 30 to 37 s each on one shared H100.", "search for poses with the learned potential PET-MAD-S 1.6.0 and D3 (118 atoms): 1,405 s on 16 vCPUs (Intel Xeon).", "r²SCAN+rVV10 relaxation, with the learned potential PET-MAD choosing the steps, 11 runs (105 to 118 atoms): 105 to 783 s each on 16 vCPUs (AMD EPYC).", "r²SCAN+rVV10 single point, with a search for lower electronic states, 6 runs (105 to 118 atoms): 160 to 459 s each on 16 vCPUs (AMD EPYC, Intel Xeon).", "r²SCAN+rVV10 relaxation of a molecule in the DFT code, with the learned potential PET-MAD choosing the steps, 2 runs (2 to 13 atoms): 20 to 85 s each on 8 vCPUs (AMD EPYC, Intel Xeon).", "r²SCAN+rVV10 single point of a molecule in the DFT code, with a search for lower electronic states, 2 runs (2 to 13 atoms): 27 to 46 s each on 8 vCPUs (AMD EPYC, Intel Xeon).", "search for the step's paths with the learned potential PET-MAD and D3(BJ) (118 atoms): 6,589 s on 16 vCPUs (AMD EPYC).", "first guesses at the step's saddles with the learned potential PET-MAD and D3(BJ) (118 atoms): 491 s on 16 vCPUs (AMD EPYC).", "searches for saddles and their ends with a learned potential, and not DFT, 3 runs (118 atoms): 41 to 195 s each on one shared H100.", "turning groups about their bonds, with no energies: 6 s on 4 vCPUs (AMD EPYC).", "checks of the proposed structures with the learned potential PET-MAD and D3(BJ) (118 atoms): 486 s on 8 vCPUs (AMD EPYC).", "r²SCAN+rVV10 search for saddles and their ends in the DFT code, with the learned potential PET-MAD choosing the steps (118 atoms): 11,883 s on 16 vCPUs (AMD EPYC).", "search for the lowest product with the learned potential PET-MAD and D3(BJ) (118 atoms): 390 s on 16 vCPUs (AMD EPYC).", "r²SCAN+rVV10 search near a path's top in the DFT code, with the learned potential PET-MAD choosing the steps (118 atoms): 527 s on 16 vCPUs (AMD EPYC).", "rev-vdW-DF2 single point, with a search for lower electronic states, 4 runs (105 to 118 atoms): 57 to 169 s each on 16 vCPUs (AMD EPYC).", "optB88-vdW single point, with a search for lower electronic states, 4 runs (105 to 118 atoms): 68 to 304 s each on 16 vCPUs (AMD EPYC).", "HSE06-D3(BJ) single point, with a search for lower electronic states, 2 runs (118 atoms): 456 to 855 s each on 16 vCPUs (AMD EPYC).", "rev-vdW-DF2 single point of a molecule in the DFT code, with a search for lower electronic states, 2 runs (2 to 13 atoms): 25 s each on 8 vCPUs (AMD EPYC, Intel Xeon).", "optB88-vdW single point of a molecule in the DFT code, with a search for lower electronic states, 2 runs (2 to 13 atoms): 20 to 25 s each on 8 vCPUs (AMD EPYC, Intel Xeon).", "HSE06-D3(BJ) single point of a molecule in the DFT code, with a search for lower electronic states (13 atoms): 9 s on one H200.", "HSE06-D3(BJ) single point of a molecule in the DFT code, with a search for lower electronic states (2 atoms): 22 s on 8 vCPUs (Intel Xeon).", "HSE06-D3(BJ) single point, with a search for lower electronic states (105 atoms): 25 s on one H100.", "HSE06-D3(BJ) single point, with a search for lower electronic states (116 atoms): 23 s on one H200.", "r²SCAN+rVV10 force constants by finite differences in the DFT code, 4 runs (105 to 118 atoms): 87 to 1,132 s each on 16 vCPUs (AMD EPYC).", "r²SCAN+rVV10 force constants by finite differences in the DFT code, 2 runs (2 to 13 atoms): 28 to 432 s each on 8 vCPUs (AMD EPYC)."]}